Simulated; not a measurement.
{"formula": "C14H14BrFO", "space_group": "P1", "property": "spin–orbit splittings at the band edges", "method": {"name": "r²SCAN with spin–orbit coupling", "program": "dft", "known_error": "In our tests on 11 semiconductors with no atom heavier than tellurium, r²SCAN's split-off energies were typically 5% under the measured ones (in Carrier and Wei, arXiv:cond-mat/0403409), while its gaps are usually too narrow, and its spin splittings have had only one test against measurement (Sakano et al., arXiv:1205.3005)."}, "notes": ["The bands, and so the gap, were made self-consistent with spin–orbit coupling, with no atom moved.", "Coordinates of k are in the reciprocal axes of the conventional cell.", "The remaining notes are on the crystal's structure and ground state.", "In a crystal of molecules, the gap in r²SCAN+rVV10 was typically 35 to 45% narrower than by G₀W₀ in our tests."], "structure": {"cell": {"a": 5.475, "b": 9.231, "c": 12.375, "alpha": 70.73, "beta": 90.5, "gamma": 82.15}, "sites": [["C", "1a", 0, 0, 0], ["C", "1a", -0.0056, 0.3042, 0.6235], ["C", "1a", 0.0517, 0.4816, 0.7352], ["C", "1a", 0.082, 0.9343, 0.9184], ["C", "1a", 0.0676, 0.8214, 0.4939], ["C", "1a", 0.1091, 0.9032, 0.37], ["C", "1a", 0.1539, 0.4435, 0.2831], ["C", "1a", 0.1688, 0.5899, 0.6648], ["C", "1a", 0.1855, 0.6486, 0.5382], ["C", "1a", 0.2195, 0.5228, 0.1616], ["C", "1a", 0.283, 0.2812, 0.3414], ["C", "1a", 0.3702, 0.8804, 0.3361], ["C", "1a", 0.4536, 0.6283, 0.5032], ["C", "1a", 0.4762, 0.7075, 0.3751], ["C", "1a", 0.4967, 0.494, 0.1391], ["C", "1a", 0.5272, 0.5424, 0.0135], ["C", "1a", 0.5611, 0.272, 0.3254], ["C", "1a", 0.6088, 0.3233, 0.1985], ["C", "1a", 0.5963, 0.2077, 0.7529], ["C", "1a", 0.6399, 0.6516, 0.9413], ["C", "1a", 0.6811, 0.8403, 0.0463], ["C", "1a", 0.6747, 0.1449, 0.6693], ["C", "1a", 0.7208, 0.319, 0.7715], ["C", "1a", 0.7598, 0.7702, 0.9654], ["C", "1a", 0.8007, 0.9543, 0.0645], ["C", "1a", 0.8715, 0.1925, 0.6038], ["C", "1a", 0.9213, 0.3698, 0.7073], ["C", "1a", 0.9606, 0.8206, 0.9014], ["H", "1a", 0.0239, 0.7696, 0.8374], ["H", "1a", 0.0569, 0.4749, 0.8245], ["H", "1a", 0.0761, 0.5849, 0.5005], ["H", "1a", 0.1539, 0.3369, 0.5752], ["H", "1a", 0.1155, 0.4755, 0.1078], ["H", "1a", 0.154, 0.8824, 0.5431], ["H", "1a", 0.1492, 0.6464, 0.1367], ["H", "1a", 0.2365, 0.9712, 0.8678], ["H", "1a", 0.2074, 0.2065, 0.3004], ["H", "1a", 0.2404, 0.2428, 0.4314], ["H", "1a", 0.3761, 0.937, 0.2438], ["H", "1a", 0.3757, 0.6516, 0.3271], ["H", "1a", 0.4812, 0.9384, 0.3788], ["H", "1a", 0.4431, 0.1698, 0.8042], ["H", "1a", 0.5244, 0.5044, 0.5278], ["H", "1a", 0.5284, 0.2494, 0.1588], ["H", "1a", 0.5684, 0.676, 0.5522], ["H", "1a", 0.5191, 0.8096, 0.0934], ["H", "1a", 0.5973, 0.5645, 0.1742], ["H", "1a", 0.6524, 0.1534, 0.3677], ["H", "1a", 0.6397, 0.3459, 0.3658], ["H", "1a", 0.6441, 0.6512, 0.8537], ["H", "1a", 0.669, 0.6936, 0.3536], ["H", "1a", 0.6617, 0.3669, 0.8377], ["H", "1a", 0.7394, 1.0075, 0.1271], ["H", "1a", 0.8066, 0.3083, 0.1856], ["H", "1a", 0.8703, 0.8343, 0.5071], ["H", "1a", 0.9318, 0.1408, 0.5399], ["O", "1a", 0.0017, 0.5083, 0.3298], ["O", "1a", 0.9407, 0.9849, 0.3036], ["Br", "1a", 0.1555, 0.1635, 0.0179], ["Br", "1a", 0.5199, -0.0183, 0.6502], ["F", "1a", 0.29, 0.6734, 0.7154], ["F", "1a", 0.4203, 0.4496, 0.9664]], "relaxed_in": "r²SCAN+rVV10", "starting_structure": "a measured one from the Crystallography Open Database"}, "values": {"r²SCAN_gap_without_the_coupling_eV": 3.46, "r²SCAN_gap_with_the_coupling_eV": 3.46, "valence_top_at": "zone-boundary point k = (0.5, 0.5, 0)", "conduction_bottom_at": "zone-boundary point k = (0, 0.5, 0)", "valence_spin_splitting_meV": 0, "valence_spin_splitting_coefficient_α_eV_Å": "under 0.05", "conduction_spin_splitting_meV": 0, "conduction_spin_splitting_coefficient_α_eV_Å": "under 0.05"}, "ground_state": {"method": "r²SCAN+rVV10", "program": "dft", "energy_above_hull_meV_per_atom": 183, "magnetic_order": "none"}, "notes_on_the_results": {"notes": ["Without the coupling, neither edge is a threefold level that lies clear of the other bands, so no split-off energy is given.", "Spins at the valence edge: the band's two branches lie within 1 meV of each other. Near the zone-boundary point k = (0.5, 0.5, 0) they have no splitting that is linear in k, or one with a coefficient under 0.05 eV Å. The fit gives about 0.007, which is too small to be resolved here.", "Spins at the conduction edge: the band's two branches lie within 1 meV of each other. Near the zone-boundary point k = (0, 0.5, 0) they have no splitting that is linear in k, or one with a coefficient under 0.05 eV Å. The fit gives about 0.009, which is too small to be resolved here.", "The remaining notes are on the crystal's structure and ground state.", "Its volume ends 8% smaller than in the measured structure from which it began. The calculation leaves out thermal and zero-point expansion."]}, "run_times": {"this_property": ["r²SCAN single point, 2 runs (62 atoms): 18 s (24 k-points) and 53 s (80 k-points) on 16 vCPUs (Intel Xeon).", "r²SCAN single point with band energies, 3 runs (62 atoms, 24 k-points): from 17 s (bands at 15 k-points) to 35 s (bands at 81 k-points) on 16 vCPUs, summing to 83 s.", "r²SCAN+SOC single point with band energies (62 atoms, 24 k-points, with a search for the band edges over many further k-points): 2.0 min on 16 vCPUs (Intel Xeon).", "Together these used 74 vCPU-minutes."]}}